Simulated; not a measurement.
{"formula": "VMn4Ga", "space_group": "C2/m", "property": "orbital make-up of the electronic states", "method": {"name": "r²SCAN, with Löwdin's projections of the states", "program": "our DFT code", "known_error": "In our tests on 61 crystals, our DFT code and VASP agreed within 0.05 eV on a centre and 1 point on a share nine times in ten, but another choice of orbitals often changes a share by 10 to 60% of itself, and typically moves a centre by 0.1 eV, or by 0.3 for an early metal's d and 0.7 for a metal's p."}, "notes": ["Our DFT code projects the states on free atoms' orbitals, made orthogonal by Löwdin's method, and our own script averages over energy, so counts and shares are approximate.", "A shell's centre is the mean energy of the middle 80% of its filled states, over all its element's atoms, and its marks are the means around their 10% and 90% points. Its count includes its share of the bonds, so a formally empty shell has one too.", "Energies are from the Fermi level, and states are counted down to −12 eV, or −17 for V 3d, Ga 4s and Ga 4p. A shell may have gaps between its marks, so its centre is a mean and needn't be a level. Weight in a distant band can pull a mark far out, and the centre too.", "Densities of states are of both spins, and are converged to about 5%, except beside narrow peaks and in dips. Those at the Fermi level are averaged over about 0.1 eV, so beside a steep edge they take in its tail.", "The rest of the states lies in shells that aren't named, such as most elements' outer s, or in no orbital, as between the atoms. Most metals' empty p shells aren't projected on, so their neighbours' counts and shares take in part of that weight.", "The remaining notes are on the crystal's structure and ground state.", "r²SCAN can give a metal moments that are too large, or that the real one lacks, and can choose the wrong order.", "r²SCAN's large moments on Mn made several metals' volumes over 5% too large in our tests."], "structure": {"cell": {"a": 9.648, "b": 3.134, "c": 5.981, "beta": 108.17}, "sites": [["V", "2a", 0, 0, 0], ["Mn", "4i", 0.3335, 0, 0.6717], ["Mn", "4i", 0.3319, 0, 0.1615], ["Ga", "2c", 0, 0, 0.5]], "relaxed_in": "r²SCAN", "starting_structure": "a calculated one from the Alexandria database"}, "values": {"filled_shells": {"V 3d": {"electrons_per_atom": 3.9, "centre_eV": -2.04, "lower_mark_eV": -3.9, "upper_mark_eV": -0.9}, "Mn 3d": {"electrons_per_atom": 5.6, "centre_eV": -3.26, "lower_mark_eV": -4.5, "upper_mark_eV": -1.3}, "Ga 4s": {"electrons_per_atom": 1.3, "centre_eV": -7.22, "lower_mark_eV": -9.4, "upper_mark_eV": -2.6}, "Ga 4p": {"electrons_per_atom": 3.0, "centre_eV": -3.44, "lower_mark_eV": -6.6, "upper_mark_eV": -0.8}}, "states_at_the_fermi_level_per_eV_per_atom": 0.47, "mean_states_per_eV_per_atom_in_ranges_from_the_fermi_level": {"−1.5 to 0 eV": 0.6, "−0.3 to 0 eV": 0.57, "0 to 0.3 eV": 0.42, "0 to 1.5 eV": 1.0}, "shares_at_the_fermi_level_percent": {"Mn 3d": 55, "V 3d": 14, "Ga 4p": 9, "Ga 4s": 2, "the rest": 21}, "states_at_the_fermi_level_per_eV_per_atom_of_its_element": {"V 3d": 0.38, "Mn 3d": 0.39, "Ga 4s": 0.047, "Ga 4p": 0.24}}, "ground_state": {"method": "r²SCAN", "program": "our DFT code", "energy_above_hull_meV_per_atom": 17, "magnetic_order": "antiferromagnetic"}, "notes_on_the_results": {"notes": ["Within 1.5 eV of the Fermi level the density of states, per eV and atom and averaged over about 0.1 eV, is highest (1.72) at the upper end of that range. Within 1.5 eV of the Fermi level it is lowest (0.39) at −0.80 eV."]}, "run_times": {"this_property": ["Our DFT code, r²SCAN single point with density of states (12 atoms, 264 k-points, 1,764-point k-mesh for the density of states, spin-polarised): 91 s on 16 vCPUs (AMD EPYC)."]}}